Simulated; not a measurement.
{"formula": "Mg4ZnSe5", "space_group": "R3m", "property": "large polarons", "method": {"name": "r²SCAN+rVV10, by Fröhlich's model and Feynman's solution of it, from the band masses, the Born charges and the vibrations at Γ, with the response to a field in r²SCAN", "program": "dft", "known_error": "In our tests on six simple semiconductors and halides, the electrons' coupling lay within 20% of the value that follows from measurements in five (listed by Devreese, arXiv:cond-mat/0004497) and was half of it in CuCl (whose measured phonon we took from memory), and holes, edges of d or f bands and compounds of Pb, Bi or Po weren't tested."}, "notes": ["Spin–orbit coupling is left out. Where an edge is made of the levels of Se, other than s levels, it can change that carrier's mass severalfold, and the other values change with the mass.", "Masses are in electron masses, at the polar phonons' energy from each band edge, and α is the Fröhlich coupling. The model leaves out short-range forces, which can trap a carrier whatever its α.", "The remaining notes are on the crystal's structure and ground state.", "The gap in r²SCAN+rVV10 is typically 20 to 30% too narrow, by our tests."], "values": {"electron_frohlich_coupling": 0.659, "electron_polaron_binding_meV": 26, "electron_polaron_mass_m_e": 0.23, "hole_frohlich_coupling": 1.77, "hole_polaron_binding_meV": 71, "hole_polaron_mass_m_e": 2.1, "mean_longitudinal_polar_phonon_meV": 39}, "structure": {"cell": {"a": 4.146, "c": 50.966}, "sites": [["Mg", "3a", 0, 0, 0], ["Mg", "3a", 0, 0, 0.1979], ["Mg", "3a", 0, 0, 0.4011], ["Mg", "3a", 0, 0, 0.5989], ["Zn", "3a", 0, 0, 0.7994], ["Se", "3a", 0, 0, 0.1475], ["Se", "3a", 0, 0, 0.3508], ["Se", "3a", 0, 0, 0.5486], ["Se", "3a", 0, 0, 0.7514], ["Se", "3a", 0, 0, 0.9497]], "relaxed_in": "r²SCAN+rVV10", "starting_structure": "a calculated one from the Alexandria database"}, "ground_state": {"method": "r²SCAN+rVV10", "program": "dft", "energy_above_hull_meV_per_atom": 30, "magnetic_order": "none"}, "notes_on_the_results": {"notes": ["ε∞ is 4.64 and ε₀ is 7.22, and 1/ε∞ − 1/ε₀, as a mean over directions, is 0.0772. The longitudinal polar modes that screen most lie between 23 and 43 meV.", "Electrons, at Γ: the conductivity mass is 0.20, and α uses ⟨√m⟩² = 0.20. Summed over the polar modes, α is 0.66, and with a mean phonon of 39 meV the length √(ħ/2mω) is 22.0 Å. The polaron is bound by 25.7 meV, and its mass is 0.23.", "Holes, at Γ: the conductivity mass is 1.3, and α uses ⟨√m⟩² = 1.5, over 2 bands. Summed over the polar modes, α is 1.77, and with a mean phonon of 39 meV the length √(ħ/2mω) is 8.1 Å. The polaron is bound by 70.7 meV, and its mass is 2.1. With the band's anisotropy, the coupling adds to the polaron's mass, to first order, as α = 2.52 would in a round band. The bands' mixing, which is left out, would make the polaron heavier. By direction and band, the masses run from about 0.19 to 64 or more, so one mass stands for them only roughly.", "Each band within 0.12 eV of an edge is calculated out to 0.4 Å⁻¹ from it, and interpolated smoothly between the calculated directions. The conductivity mass is from the carriers' mean squared speed in those bands, by Boltzmann's weights. Their kT is set to two fifths of the phonons' energy, so that a parabolic band's current would be carried at that energy.", "For the coupling and the range of masses, a band is taken as a parabola in each direction, which understates α and the polaron's mass where it flattens further out. Where it doesn't reach the phonons' energy, the parabola is fitted where it comes nearest to that, and is rough. In the coupling, a split-off band counts by its Boltzmann factor at 300 K, or is left out if it's over 0.04 eV away and flat in some direction. A polaron's mass is the conductivity mass times the factor that Feynman's whole solution gives for the ellipsoid that best fits its band."]}, "run_times": {"this_property": ["r²SCAN+rVV10 finite-difference Γ-point phonons with their ground state (10 atoms, 100 k-points): 72 s on 16 vCPUs (AMD EPYC).", "r²SCAN DFPT permittivity and Born charges with their ground state (10 atoms, 100 k-points, 100-point k-mesh for the density and further k-points of its own for the field's response): 2.4 min on 4 vCPUs (Intel Xeon Platinum 8488C).", "r²SCAN+rVV10 single point with band energies (10 atoms, 49 k-points, bands at 56 k-points): 7 s on 16 vCPUs (AMD EPYC).", "r²SCAN+rVV10 single point with band energies (10 atoms, 49 k-points, bands at 169 k-points): 49 s on 4 vCPUs (Intel Xeon).", "Together these used 34 vCPU-minutes."]}}